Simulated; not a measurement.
{"material": "amorphous Ta₆₂Nb₂₃B₈Pd₇", "nominal_atomic_percent": {"B": 8.0, "Nb": 23.0, "Pd": 7.0, "Ta": 62.0}, "how_its_cells_were_made": "The learned potential PET-MAD-S 1.6 cooled 6 melts of about 100 atoms (starting temperature 4500 K) at 120 K/ps, with its pressure corrected to DFT's, to 45% of their starting temperature, and then to 300 K in a few ps. VASP, in r²SCAN at one k-point, without spin, then relaxed each glass's atoms and volume at 0 K. So fast a quench leaves more disorder than a real glass has, and the composition may really crystallise or unmix.", "cell": "Number 1 of 6. One cell's values scatter about the glass's.", "atoms_in_the_cell": {"B": 8, "Nb": 23, "Pd": 7, "Ta": 61}, "structure": {"method": "A learned potential's quench, relaxed in r²SCAN by VASP.", "cubic_cell_side_angstrom": 11.974, "positions_angstrom": {"B": [[6.39, 11.95, 7.14], [1.58, 8.5, 7.61], [10.48, 10.86, 11.49], [5.99, 10.43, 2.88], [1.19, 7.36, 4.17], [11.67, 5.22, 2.49], [5.6, 2.01, 4.29], [11.58, 5.68, 10.34]], "Nb": [[1.43, 6.62, 6.58], [6.91, 5.67, 0.63], [1.97, 11.77, 1.28], [6.84, 1.61, 8.55], [6.04, 8.54, 4.37], [8.72, 8.17, 8.38], [3.93, 1.95, 0.46], [8.07, 3.14, 3.64], [5.59, 8.44, 1.62], [9.06, 11.0, 6.69], [8.68, 3.72, 6.92], [1.37, 2.27, 11.33], [9.51, 1.1, 2.55], [8.8, 8.44, 5.19], [0.0, 7.77, 9.32], [11.42, 0.06, 1.21], [3.42, 10.19, 3.56], [9.41, 5.76, 11.18], [3.51, 1.18, 3.49], [7.47, 10.78, 9.32], [0.19, 4.58, 0.23], [11.17, 8.82, 6.92], [4.16, 5.74, 1.74]], "Pd": [[1.73, 6.83, 11.15], [10.63, 6.17, 6.13], [7.68, 2.76, 0.73], [2.45, 3.52, 2.06], [9.76, 8.83, 11.17], [5.73, 4.07, 8.08], [4.3, 6.11, 5.94]], "Ta": [[0.57, 9.77, 11.4], [7.52, 1.27, 5.61], [7.46, 10.55, 0.73], [6.63, 0.82, 2.48], [3.95, 2.47, 9.47], [10.32, 1.44, 5.2], [6.67, 9.68, 6.71], [0.85, 9.27, 2.51], [2.89, 11.69, 10.7], [1.39, 10.54, 8.47], [4.63, 11.33, 1.27], [8.96, 0.63, 10.97], [11.26, 7.19, 0.73], [3.94, 5.96, 8.77], [10.74, 10.35, 4.47], [10.39, 10.48, 9.16], [1.76, 1.58, 8.24], [5.4, 11.49, 4.97], [3.05, 4.5, 11.49], [5.67, 3.84, 11.0], [9.71, 1.28, 8.08], [9.48, 4.92, 1.9], [11.89, 11.94, 6.77], [1.59, 6.48, 1.94], [0.81, 11.97, 3.82], [1.3, 9.39, 5.37], [7.36, 8.11, 11.18], [6.68, 6.72, 6.74], [10.15, 5.67, 8.51], [8.42, 5.83, 4.64], [6.29, 3.94, 5.59], [11.86, 0.43, 10.26], [10.99, 3.23, 9.64], [8.37, 7.61, 2.04], [10.1, 9.75, 1.76], [4.54, 11.31, 8.38], [1.21, 5.03, 4.35], [1.35, 4.62, 9.19], [5.55, 3.35, 2.24], [2.93, 8.69, 9.59], [10.99, 7.17, 3.6], [5.95, 0.73, 11.03], [5.15, 9.89, 10.99], [7.06, 5.89, 9.48], [3.01, 8.91, 0.68], [1.49, 2.27, 5.22], [0.11, 2.68, 2.49], [5.68, 8.31, 8.83], [2.71, 11.71, 6.06], [4.5, 1.78, 6.44], [11.76, 3.6, 6.93], [4.75, 6.96, 11.21], [3.37, 7.49, 3.93], [6.08, 5.92, 3.45], [10.63, 4.09, 4.35], [10.27, 2.65, 0.26], [3.78, 8.91, 6.68], [8.28, 3.38, 10.02], [8.05, 10.73, 3.77], [2.89, 4.03, 6.97], [3.88, 3.91, 4.34]]}}, "density": {"method": "The volume that VASP's r²SCAN gave after the learned potential's quench.", "known_error": "Against 31 measured amorphous metals it was 3% high on average, and its root-mean-square error in a change was 9%.", "g_per_cm3": 13.5}, "resistivity": {"method": "Calculated by the Kubo–Greenwood formula, in r²SCAN without spin, by our plane-wave PAW DFT code, at 500 eV on a shifted 3×3×3 mesh. The formula's delta function is broadened to a half-width of 0.1 eV at 1/e of its height. The conductivity is averaged over the axes. The structure is VASP's relaxed one, with no thermal motion, so the temperature enters only by the Fermi function. Spin–orbit coupling, localisation beyond the cell, and a real sample's impurities, voids and surfaces are left out.", "known_error": "It narrowly missed our bar on 93 measured amorphous metals with under 40% of Mn, Fe and Co. It was about 10% low on average, and the root-mean-square error of the logarithm was 26% (32% among films), against 53% for one constant. By a split made afterwards, the 71 that are based on transition metals give 21% against 28%, with 83% of clearly different pairs in the right order, where our bar is 85%. All ten that measure over 300 µΩ cm came out at 0.4 to 0.7 of that. Only one of the 93 held nitrogen, and none was a boride or phosphide of an early transition metal.", "at_300_k_microohm_cm": 145.0, "at_other_broadenings_microohm_cm": {"0.05 eV": 143.0, "0.2 eV": 145.0, "0.4 eV": 139.0}, "notes_on_the_results": {"cautions": ["Among the checked alloys that were calculated at 100 to 200 µΩ cm, one constant did as well as this method (22%), so a small difference from another such alloy may not be real."]}}, "density_of_states": {"method": "Our sums over the same levels, in r²SCAN without spin, by our plane-wave PAW DFT code, each broadened by exp(−x²/s²) with s = 0.15 eV, and counting both spins.", "known_error": "It wasn't checked against measurements. A measured Sommerfeld coefficient is larger than the bare one, by the electrons' coupling to vibrations and spins.", "at_the_fermi_level_per_ev_and_atom": 0.8}, "run_times": ["r²SCAN ground state and Kubo–Greenwood sums in our DFT code (99 atoms): 373 s on 16 vCPUs (AMD EPYC)."]}